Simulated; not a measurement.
{"formula": "La6RuSb2", "space_group": "P-62m", "property": "Bader charges", "method": {"name": "r²SCAN+rVV10, with Bader's analysis of the density", "program": "our DFT code", "known_error": "In our tests on over 100 crystals, our DFT code's and VASP's mean charges of an element differed by 0.01 e in the median, and by about 0.3 e at most, in perchlorates, where our DFT code's match a calculation with all the electrons."}, "notes": ["Sites are numbered by element in the order of the structure's list, and are given only where an element's atoms differ by 0.05 e or more.", "A range is over the atoms of one site, which the magnetic order or its distortion makes unlike.", "A Bader charge is not an oxidation state: in a salt it's usually smaller, and in an alloy it also counts how the atoms share the space.", "Our own script averages the atoms' charges, and gives any maximum of the density on a bond between two like atoms of a non-metal or metalloid to those atoms.", "Electrons between the atoms, as in an electride, count as an atom's unless the density has a maximum there.", "The values leave out spin–orbit coupling.", "The remaining notes are on the crystal's structure and ground state.", "r²SCAN+rVV10 can give a metal moments that are too large, or that the real one lacks, and can choose the wrong order."], "caution": "The crystal's structure or ground state is in some doubt; see the notes after the results.", "values": {"mean_charges_e": {"La": 0.93, "Ru": -2.02, "Sb": -1.78}, "charges_of_unlike_sites_e": {"La1": {"from": 1.01, "to": 1.06}, "La2": {"from": 0.8, "to": 0.86}}, "mean_basin_volumes_Å3": {"La": 27.7, "Ru": 31.1, "Sb": 40.0}}, "structure": {"cell": {"a": 8.699, "c": 4.23}, "sites": [["La", "3f", 0.4109, 0, 0], ["La", "3g", 0.7653, 0, 0.5], ["Ru", "1a", 0, 0, 0], ["Sb", "2d", "1/3", "2/3", 0.5]], "relaxed_in": "r²SCAN+rVV10", "starting_structure": "a calculated one from the Alexandria database"}, "ground_state": {"method": "r²SCAN+rVV10", "program": "our DFT code", "energy_above_hull_meV_per_atom": 56, "magnetic_order": "ferromagnetic"}, "notes_on_the_results": {"notes": ["The remaining notes are on the crystal's structure and ground state.", "In its magnetic order, a distortion strains the crystal by up to 0.6% and shifts atoms by up to 0.06 Å, which is averaged out in the structure that is given."]}, "run_times": {"this_property": ["Our DFT code, r²SCAN+rVV10 single point with Bader charges, 2 runs (9 atoms, 432 k-points, spin-polarised): 1.7 to 4.8 min each on 16 vCPUs (AMD EPYC)."]}}